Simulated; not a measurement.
{"formula": "SrTa2O6", "space_group": "Pnma", "property": "band gap under pressure", "method": {"name": "r²SCAN, from cells of slightly less and more volume with the shape and atoms relaxed, at 0 K", "program": "dft", "known_error": "In our tests of r²SCAN on nine mostly stiff crystals without moments, the gap's dE/d ln V was on average 1.0 eV from the measured one and its dE/dP 7 meV per GPa, though a soft crystal's error per GPa can be many times that."}, "notes": ["The slopes leave out spin–orbit coupling, which can change them.", "The remaining notes are on the crystal's structure and ground state.", "In a wide-gap oxide of Ti, V, Nb, Ta, Mo or W, the gap in r²SCAN is typically 0 to 15% below the measured edge of absorption, by our tests."], "values": {"gap_slope_with_pressure_meV_per_GPa": 29.2, "gap_slope_with_log_volume_eV": -4.0, "least_direct_gap_slope_with_log_volume_eV": -4.0, "hydrostatic_bulk_modulus_GPa": 137}, "structure": {"cell": {"a": 11.044, "b": 7.639, "c": 5.625}, "sites": [["Sr", "4c", 0.0395, 0.25, 0.0378], ["Ta", "8d", 0.1425, 0.5043, 0.5355], ["O", "4c", 0.1459, 0.25, 0.4699], ["O", "4c", 0.3702, 0.25, 0.1384], ["O", "8d", 0.0242, 0.5336, 0.2819], ["O", "8d", 0.2135, 0.0488, 0.859]], "relaxed_in": "r²SCAN", "starting_structure": "a measured one from the Crystallography Open Database"}, "ground_state": {"method": "r²SCAN", "program": "dft", "energy_above_hull_meV_per_atom": 0, "band_gap_eV": 3.82, "band_gap_with_spin_orbit_eV": 3.8, "magnetic_order": "none"}, "notes_on_the_results": {"notes": ["With 2% less and more volume (steps of 0.02 in ln V), and the shape and atoms relaxed, the pressure changes by +2.88 and −2.59 GPa, which is a bulk modulus of 137 GPa. Each 1% of volume changes a by 0.34%, b by 0.28% and c by 0.38%.", "The r²SCAN gap changes by +80 meV when squeezed and by −80 meV when stretched, so dE/d ln V is −4.00 eV and dE/dP is 29.2 meV per GPa.", "The gap stays direct, so the least direct gap has nearly the same slope."]}, "run_times": {"this_property": ["r²SCAN relaxation in a fixed cell, 6 runs (36 atoms, 90 k-points): from 55 s (7 steps) to 3.5 min (8 steps) on 16 vCPUs (AMD EPYC), summing to 12 min.", "r²SCAN single point with band energies, 3 runs (36 atoms, bands at 52 k-points): from 18 s to 35 s (both of those: 24 k-points) on 16 vCPUs (AMD EPYC), summing to 86 s.", "Together these used 3.5 vCPU-hours."]}}